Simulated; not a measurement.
{"series": "Core levels after a step on bare Al(111): CoCp(CO)₂ loses one CO after another, the first as it arrives from the gas", "what_changes": "the number of ligands already lost", "about": "These values are gathered from the members' own records, and the series may have further members that aren't given here. A pair of members is compared in the methods that have both. The methods disagree on it if two put it in opposite orders, each by more than any stated margin, and it's otherwise too close to tell if one is within that margin. Signs are counted likewise. A percentage is null where the mean size is within the margin. Agreement between methods doesn't show that they're right.", "quantities": [{"quantity": "Co 2p3/2 binding energy from the Fermi level, in eV", "methods_and_checks": ["Plane-wave PAW DFT in VASP 6.6.1, as the difference of total energies with and without a core hole, corrected on a surface for the hole's periodic images. Each functional takes the same structure, which r²SCAN+rVV10 in our DFT code relaxed, mostly from a learned potential's proposal. Each element's binding energies are tied to one measured line, so the functionals' agreement on their size shows little, and it's their changes between members that test them. The runs have a frozen core, and on our test molecules r²SCAN's 2p shifts of Al, Si, P and S were on average 6 to 7% larger than all-electron PySCF's, by up to 0.6 eV, and some metals' were off by as large a share or more. A small shift whose initial- and final-state parts nearly cancel can be off by a larger one. A member with unlike atoms of an element gives the sort that its note names. Unless the quantity names an element, that atom can be of another element from one member to the next, as the one that binds comes first. Outside metals each face has its own zero, its vacuum level, so a change of binding energy between faces includes that of their potentials, and spectra wouldn't show it as it stands. Members can differ in their site and coverage, and their own records have the known errors."], "members": [{"member": "0", "note": "2p3/2 of Co in C6H5CoO, bonded to 6 C, and to 3 Al of the surface; its sort is unchecked against measurements", "r²SCAN": 779.18, "RPBE": 779.17, "PBEsol": 779.18}, {"member": "1", "note": "2p3/2 of Co in C5H5Co, bonded to 5 C, and to 4 Al of the surface; its sort is unchecked against measurements", "r²SCAN": 778.51, "RPBE": 778.55, "PBEsol": 778.56}], "agreement": {"margin": 0.1, "all methods": {"on_each_member's_sign": {"agree": 2, "disagree": 0}, "on_each_pair's_order": {"agree": 1, "disagree": 0}}, "RPBE against r²SCAN": {"on_each_member's_sign": {"agree": 2, "disagree": 0}, "on_each_pair's_order": {"agree": 1, "disagree": 0}, "mean_difference": 0.015, "mean_absolute_difference_as_percent_of_the_mean_size": 0.0, "mean_absolute_difference_in_changes_between_members_as_percent_of_their_mean_size": 7.5}, "PBEsol against r²SCAN": {"on_each_member's_sign": {"agree": 2, "disagree": 0}, "on_each_pair's_order": {"agree": 1, "disagree": 0}, "mean_difference": 0.025, "mean_absolute_difference_as_percent_of_the_mean_size": 0.0, "mean_absolute_difference_in_changes_between_members_as_percent_of_their_mean_size": 7.5}}}, {"quantity": "C 1s binding energy from the Fermi level, in eV", "methods_and_checks": ["Plane-wave PAW DFT in VASP 6.6.1, as the difference of total energies with and without a core hole, corrected on a surface for the hole's periodic images. Each functional takes the same structure, which r²SCAN+rVV10 in our DFT code relaxed, mostly from a learned potential's proposal. Each element's binding energies are tied to one measured line, so the functionals' agreement on their size shows little, and it's their changes between members that test them. The runs have a frozen core, and on our test molecules r²SCAN's 2p shifts of Al, Si, P and S were on average 6 to 7% larger than all-electron PySCF's, by up to 0.6 eV, and some metals' were off by as large a share or more. A small shift whose initial- and final-state parts nearly cancel can be off by a larger one. A member with unlike atoms of an element gives the sort that its note names. Unless the quantity names an element, that atom can be of another element from one member to the next, as the one that binds comes first. Outside metals each face has its own zero, its vacuum level, so a change of binding energy between faces includes that of their potentials, and spectra wouldn't show it as it stands. Members can differ in their site and coverage, and their own records have the known errors."], "members": [{"member": "0", "note": "1s of C in CO, bonded to O, and to Al of the surface; its sort is unchecked against measurements", "r²SCAN": 285.73, "RPBE": 285.53, "PBEsol": 285.75}, {"member": "1", "note": "1s of C in CO, bonded to O, and to 3 Al of the surface; its sort is unchecked against measurements", "r²SCAN": 284.49, "RPBE": 284.47, "PBEsol": 284.71}], "agreement": {"margin": 0.1, "all methods": {"on_each_member's_sign": {"agree": 2, "disagree": 0}, "on_each_pair's_order": {"agree": 1, "disagree": 0}}, "RPBE against r²SCAN": {"on_each_member's_sign": {"agree": 2, "disagree": 0}, "on_each_pair's_order": {"agree": 1, "disagree": 0}, "mean_difference": -0.11, "mean_absolute_difference_as_percent_of_the_mean_size": 0.0, "mean_absolute_difference_in_changes_between_members_as_percent_of_their_mean_size": 14.5}, "PBEsol against r²SCAN": {"on_each_member's_sign": {"agree": 2, "disagree": 0}, "on_each_pair's_order": {"agree": 1, "disagree": 0}, "mean_difference": 0.12, "mean_absolute_difference_as_percent_of_the_mean_size": 0.0, "mean_absolute_difference_in_changes_between_members_as_percent_of_their_mean_size": 16.1}}}, {"quantity": "O 1s binding energy from the Fermi level, in eV", "methods_and_checks": ["Plane-wave PAW DFT in VASP 6.6.1, as the difference of total energies with and without a core hole, corrected on a surface for the hole's periodic images. Each functional takes the same structure, which r²SCAN+rVV10 in our DFT code relaxed, mostly from a learned potential's proposal. Each element's binding energies are tied to one measured line, so the functionals' agreement on their size shows little, and it's their changes between members that test them. The runs have a frozen core, and on our test molecules r²SCAN's 2p shifts of Al, Si, P and S were on average 6 to 7% larger than all-electron PySCF's, by up to 0.6 eV, and some metals' were off by as large a share or more. A small shift whose initial- and final-state parts nearly cancel can be off by a larger one. A member with unlike atoms of an element gives the sort that its note names. Unless the quantity names an element, that atom can be of another element from one member to the next, as the one that binds comes first. Outside metals each face has its own zero, its vacuum level, so a change of binding energy between faces includes that of their potentials, and spectra wouldn't show it as it stands. Members can differ in their site and coverage, and their own records have the known errors."], "members": [{"member": "0", "note": "1s of O in C6H5CoO, bonded to C; its sort is unchecked against measurements", "r²SCAN": 532.42, "RPBE": 532.35, "PBEsol": 532.47}, {"member": "1", "note": "1s of O in CO, bonded to C; the mean of 1 at 530.17 and 1 at 532.70 in r²SCAN; its sort is unchecked against measurements", "r²SCAN": 531.43, "RPBE": 531.39, "PBEsol": 531.52}], "agreement": {"margin": 0.1, "all methods": {"on_each_member's_sign": {"agree": 2, "disagree": 0}, "on_each_pair's_order": {"agree": 1, "disagree": 0}}, "RPBE against r²SCAN": {"on_each_member's_sign": {"agree": 2, "disagree": 0}, "on_each_pair's_order": {"agree": 1, "disagree": 0}, "mean_difference": -0.055, "mean_absolute_difference_as_percent_of_the_mean_size": 0.0, "mean_absolute_difference_in_changes_between_members_as_percent_of_their_mean_size": 3.0}, "PBEsol against r²SCAN": {"on_each_member's_sign": {"agree": 2, "disagree": 0}, "on_each_pair's_order": {"agree": 1, "disagree": 0}, "mean_difference": 0.07, "mean_absolute_difference_as_percent_of_the_mean_size": 0.0, "mean_absolute_difference_in_changes_between_members_as_percent_of_their_mean_size": 4.0}}}, {"quantity": "shift from the substrate's own line, of a surface atom that the species has changed, in eV", "methods_and_checks": ["Plane-wave PAW DFT in VASP 6.6.1, as the difference of total energies with and without a core hole, corrected on a surface for the hole's periodic images. Each functional takes the same structure, which r²SCAN+rVV10 in our DFT code relaxed, mostly from a learned potential's proposal. Each element's binding energies are tied to one measured line, so the functionals' agreement on their size shows little, and it's their changes between members that test them. The runs have a frozen core, and on our test molecules r²SCAN's 2p shifts of Al, Si, P and S were on average 6 to 7% larger than all-electron PySCF's, by up to 0.6 eV, and some metals' were off by as large a share or more. A small shift whose initial- and final-state parts nearly cancel can be off by a larger one. A member with unlike atoms of an element gives the sort that its note names. Unless the quantity names an element, that atom can be of another element from one member to the next, as the one that binds comes first. Outside metals each face has its own zero, its vacuum level, so a change of binding energy between faces includes that of their potentials, and spectra wouldn't show it as it stands. Members can differ in their site and coverage, and their own records have the known errors."], "members": [{"member": "0", "note": "2p3/2 of surface Al bonded to 9 Al, and to C of the species; its sort is unchecked against measurements", "r²SCAN": 0.27, "RPBE": 0.27, "PBEsol": 0.25}, {"member": "1", "note": "2p3/2 of surface Al bonded to 8 Al, and to C of the species; its sort is unchecked against measurements", "r²SCAN": -0.12, "RPBE": -0.08, "PBEsol": -0.06}], "agreement": {"margin": 0.1, "all methods": {"on_each_member's_sign": {"agree": 1, "disagree": 0, "too_close_to_tell": 1}, "on_each_pair's_order": {"agree": 1, "disagree": 0}}, "RPBE against r²SCAN": {"on_each_member's_sign": {"agree": 1, "disagree": 0, "too_close_to_tell": 1}, "on_each_pair's_order": {"agree": 1, "disagree": 0}, "mean_difference": 0.02, "mean_absolute_difference_as_percent_of_the_mean_size": 10.3, "mean_absolute_difference_in_changes_between_members_as_percent_of_their_mean_size": 10.3}, "PBEsol against r²SCAN": {"on_each_member's_sign": {"agree": 1, "disagree": 0, "too_close_to_tell": 1}, "on_each_pair's_order": {"agree": 1, "disagree": 0}, "mean_difference": 0.02, "mean_absolute_difference_as_percent_of_the_mean_size": 20.5, "mean_absolute_difference_in_changes_between_members_as_percent_of_their_mean_size": 20.5}}}]}